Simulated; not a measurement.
{"material": "amorphous SiO₂/largely crystalline HfO₂ with an oxide layer of 50% Be and 50% Ce", "family": "dipole layers between amorphous silica and largely crystalline hafnia", "design": {"dopant": "Be", "codopant": "Ce", "share": 50}, "added_cations_1e14_per_cm2": {"Be": 3.63, "Ce": 3.63}, "method": "Learned potentials made this structure. NEP89 quenched the two films, and PET-MAD relaxed them, and then, with every mass set to 25 u, melted the middle of the stack at 5000 K, held it at 3200 K for 4.5 ps, cooled it to 1400 K in 9 ps and then to 100 K, and relaxed it. r²SCAN at 500 eV (PAW, Γ point, dipole correction) then relaxed it for up to 12 steps, towards 0.12 eV/Å. Atoms tagged 0 stayed where the potentials put them, and those tagged 2 moved as one body. The undoped stacks' and crystalline oxides' values were calculated beforehand in the DFT code, with the same PAW files. A threshold shift is the vacuum step of a blank, which is the same stack with a layer of HfO₂, less this stack's.", "check_against_measurements": "This method missed its check: for six elements, differences between mean shifts were 0.32 V off, where 0.25 was allowed and predicting no change gives 0.44. That supports a large change's direction, and not its size. The other quantities are unchecked. No measured shift was compared for Be. No measured shift was compared for Ce.", "limits": "There is no silicon channel, gate metal or fixed charge, and the layer was put at the interface by hand. The potentials have no explicit long-range electrostatics. PET-MAD's energies favour large dipoles more than r²SCAN's do, so it probably exaggerates differences between layers. The slab's free faces can set its gap. The melt's height is fixed by an assumed volume for each oxide, which the added thickness mostly repeats.", "note": "This is one small glass. Its step scatters from glass to glass by 0.6 to 1.2 V, depending on the layer, so only the mean of many is a prediction. A state's shares are as the DFT code divides it among the atoms, and another division would give other shares.", "zero_of_the_shifts": "The blank only adds HfO₂ to HfO₂, which should shift nothing, yet its vacuum step lies 0.26 ± 0.05 V from that of the stack with no layer, for an unknown cause. So the zero of these shifts is unsure by about that much, and those from the blank were mostly more negative than the measured ones.", "threshold_shift_of_all_cells_V": {"mean": -0.338, "standard_error": 0.061, "cells": 125, "mean_from_the_stack_with_no_layer": -0.088}, "r2SCAN": {"vacuum_step_hafnia_less_silica_eV": -0.429, "slab_gap_eV": 1.309, "highest_filled_state_shares": {"O": 0.95, "Si": 0.0, "Hf": 0.04, "Be": 0.0, "Ce": 0.01}, "lowest_empty_state_shares": {"O": 0.03, "Si": 0.0, "Hf": 0.0, "Be": 0.0, "Ce": 0.97}, "threshold_shift_V": -0.025, "largest_force_left_eV_per_angstrom": 0.078, "dopants": {"Be": {"effective_coordination_number": 3.19, "oxygen_bond_angstrom": 1.571, "share_of_its_oxygens_on_Si": 0.58, "share_of_its_oxygens_on_Hf": 0.33}, "Ce": {"effective_coordination_number": 5.25, "oxygen_bond_angstrom": 2.253, "share_of_its_oxygens_on_Si": 0.37, "share_of_its_oxygens_on_Hf": 0.63}}, "Si_O_Si_bridges": 41, "oxygens_on_one_Si": 14, "O_O_bonds": 0}, "structure_from_the_learned_potentials": {"cell_angstrom": [10.5, 10.5, 29.0], "elements": "O O Si Si Si O O O Si O O Si O O Si O Si O Si Si O O O O O Si O Si O O O O Si O Si Si O O Si O O O O Si O O O O O O Si O O Si O O O O O O Si O Si O Si Si O O O Si Si O O O O O O O Hf O O Hf O Hf O Hf Hf O Hf O Hf Hf O O Hf O O O Hf O O O O O O Hf O O Hf O O Hf O O Hf O Hf O Hf O Hf Hf Hf O Hf O Hf O O O Hf O O O O O O O O O Hf O O Hf O O O O O Be Ce O O O O Ce Be Ce Be O O Be O Ce", "tags": "11100011100110011011101000011110000000100010011110101111001111101011100022111121112122111221121122212221122111211111211112212211121212112211111211111111111111111111", "positions_angstrom": [[5.006, 2.642, 12.197], [9.198, 0.866, 10.799], [1.202, 6.599, 11.298], [5.177, 0.056, 7.037], [10.236, 8.836, 7.423], [8.065, 0.122, 8.736], [7.438, 2.991, 11.137], [2.751, 9.231, 9.456], [7.843, 1.451, 11.551], [1.141, 4.42, 7.816], [4.697, 5.555, 5.856], [1.178, 1.004, 12.347], [0.166, 2.088, 13.008], [2.021, 5.082, 5.451], [1.091, 3.98, 6.25], [0.88, 10.079, 13.054], [3.664, 8.158, 10.31], [6.965, 6.523, 6.999], [9.053, 10.039, 9.86], [4.74, 5.253, 9.555], [1.182, 6.24, 9.71], [5.476, 10.496, 8.6], [10.158, 7.072, 11.528], [4.266, 1.364, 6.638], [8.49, 2.088, 7.007], [3.159, 6.142, 5.982], [2.283, 10.496, 5.666], [5.281, 0.064, 10.206], [4.933, 0.187, 13.204], [1.354, 0.733, 10.741], [5.536, 4.82, 10.888], [9.384, 10.019, 6.627], [2.674, 8.983, 6.18], [4.204, 9.258, 6.757], [2.622, 1.268, 6.65], [8.585, 3.684, 6.663], [8.774, 4.814, 7.844], [2.877, 6.382, 7.569], [2.515, 0.357, 9.665], [6.706, 0.15, 6.43], [2.934, 7.616, 5.298], [1.292, 8.655, 7.011], [0.914, 7.887, 14.568], [8.154, 0.487, 7.158], [1.854, 2.555, 6.071], [8.435, 8.927, 10.837], [3.229, 4.637, 9.452], [4.882, 9.095, 10.843], [8.277, 6.726, 9.462], [9.471, 7.399, 7.23], [4.262, 1.61, 13.208], [7.084, 4.106, 6.072], [7.574, 6.812, 12.064], [7.317, 8.638, 15.794], [6.572, 0.587, 10.97], [4.442, 6.883, 9.654], [10.009, 3.853, 5.817], [5.543, 4.683, 8.22], [2.562, 7.599, 11.432], [3.117, 9.014, 13.934], [8.597, 7.317, 10.958], [5.981, 5.273, 16.376], [1.573, 9.366, 14.338], [2.164, 1.002, 8.21], [6.197, 3.72, 11.9], [2.068, 5.464, 8.632], [5.225, 7.833, 13.352], [3.898, 0.942, 10.307], [1.606, 5.535, 12.455], [8.352, 6.4, 7.862], [6.032, 5.204, 6.746], [10.206, 9.215, 9.003], [9.384, 3.388, 22.057], [1.878, 10.248, 21.439], [10.216, 8.316, 19.498], [3.75, 6.969, 16.081], [7.638, 7.885, 14.381], [1.742, 7.028, 17.969], [3.321, 8.649, 21.887], [10.206, 4.538, 14.541], [7.659, 4.538, 20.116], [0.845, 6.596, 19.734], [9.963, 8.732, 23.702], [5.933, 3.77, 20.85], [1.909, 1.654, 23.364], [3.09, 1.612, 21.701], [5.616, 3.835, 14.992], [5.008, 5.76, 20.899], [10.101, 3.554, 16.452], [4.138, 3.43, 21.853], [8.696, 1.469, 21.853], [0.388, 0.213, 19.607], [2.408, 5.123, 19.761], [6.82, 4.804, 22.598], [5.957, 0.158, 20.724], [9.794, 1.864, 20.192], [9.775, 7.082, 21.816], [7.222, 7.795, 23.629], [5.946, 6.668, 22.677], [3.947, 0.432, 17.34], [9.889, 10.223, 21.562], [1.514, 3.604, 21.564], [1.99, 8.7, 23.517], [6.82, 2.026, 21.316], [2.022, 5.212, 15.574], [0.636, 6.975, 23.277], [1.732, 6.864, 21.579], [9.154, 10.437, 18.325], [8.525, 8.502, 18.507], [6.025, 8.09, 16.586], [1.902, 5.079, 23.587], [4.989, 2.031, 18.078], [9.146, 1.988, 15.498], [0.505, 1.922, 17.958], [7.965, 1.236, 17.122], [7.386, 6.698, 18.584], [8.729, 5.292, 21.818], [8.908, 5.313, 16.58], [2.112, 1.297, 16.928], [4.126, 4.866, 14.024], [0.702, 3.338, 19.6], [3.033, 5.225, 21.878], [0.521, 3.437, 23.258], [6.344, 2.56, 16.526], [8.392, 8.592, 22.224], [9.905, 1.472, 23.545], [5.727, 7.296, 19.703], [10.138, 5.112, 20.153], [6.887, 9.102, 19.567], [7.389, 10.385, 22.221], [2.787, 5.261, 17.486], [9.925, 5.262, 23.598], [6.643, 1.001, 18.698], [5.406, 8.44, 21.44], [7.426, 6.995, 21.21], [3.583, 8.432, 19.817], [3.951, 6.815, 22.939], [4.317, 0.073, 22.125], [5.629, 3.86, 18.842], [4.564, 6.539, 18.222], [7.359, 4.715, 18.023], [1.924, 1.72, 19.981], [8.646, 3.13, 17.862], [0.697, 10.322, 23.151], [0.861, 4.476, 17.872], [4.584, 1.567, 20.062], [7.37, 10.232, 15.951], [1.311, 2.602, 15.578], [2.636, 1.649, 12.816], [6.738, 7.503, 13.144], [3.294, 6.756, 13.996], [8.077, 1.381, 13.119], [1.676, 10.308, 15.627], [4.22, 2.349, 14.662], [6.689, 4.213, 13.378], [3.241, 8.702, 17.677], [4.581, 9.258, 13.4], [9.61, 6.548, 14.938], [9.284, 1.798, 13.922], [8.738, 8.124, 16.555], [3.303, 3.145, 17.439], [5.272, 6.701, 16.712], [1.662, 10.037, 18.216], [1.81, 3.77, 13.945]]}, "structure_after_r2SCAN": {"cell_angstrom": [10.5, 10.5, 29.0], "elements": "O O Si Si Si O O O Si O O Si O O Si O Si O Si Si O O O O O Si O Si O O O O Si O Si Si O O Si O O O O Si O O O O O O Si O O Si O O O O O O Si O Si O Si Si O O O Si Si O O O O O O O Hf O O Hf O Hf O Hf Hf O Hf O Hf Hf O O Hf O O O Hf O O O O O O Hf O O Hf O O Hf O O Hf O Hf O Hf O Hf Hf Hf O Hf O Hf O O O Hf O O O O O O O O O Hf O O Hf O O O O O Be Ce O O O O Ce Be Ce Be O O Be O Ce", "tags": "11100011100110011011101000011110000000100010011110101111001111101011100022111121112122111221121122212221122111211111211112212211121212112211111211111111111111111111", "positions_angstrom": [[5.006, 2.662, 12.174], [9.203, 0.862, 10.783], [1.185, 6.672, 11.216], [5.177, 0.056, 7.037], [10.236, 8.836, 7.423], [8.065, 0.122, 8.736], [7.435, 2.988, 11.081], [2.782, 9.244, 9.381], [7.841, 1.455, 11.52], [1.141, 4.42, 7.816], [4.697, 5.555, 5.856], [1.132, 1.053, 12.272], [0.147, 2.192, 12.868], [2.021, 5.082, 5.451], [1.091, 3.98, 6.25], [0.771, 10.166, 13.025], [3.673, 8.182, 10.258], [6.965, 6.523, 6.999], [9.05, 10.037, 9.852], [4.737, 5.262, 9.544], [1.148, 6.283, 9.646], [5.476, 10.496, 8.6], [10.152, 7.143, 11.495], [4.266, 1.364, 6.638], [8.49, 2.088, 7.007], [3.159, 6.142, 5.982], [2.283, 10.496, 5.666], [5.275, 0.081, 10.198], [4.906, 0.231, 13.206], [1.336, 0.704, 10.69], [5.548, 4.833, 10.861], [9.384, 10.019, 6.627], [2.674, 8.983, 6.18], [4.204, 9.258, 6.757], [2.622, 1.268, 6.65], [8.585, 3.684, 6.663], [8.774, 4.814, 7.844], [2.877, 6.382, 7.569], [2.523, 0.354, 9.646], [6.706, 0.15, 6.43], [2.934, 7.616, 5.298], [1.292, 8.655, 7.011], [0.839, 7.973, 14.488], [8.154, 0.487, 7.158], [1.854, 2.555, 6.071], [8.385, 8.934, 10.81], [3.217, 4.656, 9.478], [4.876, 9.112, 10.822], [8.259, 6.719, 9.46], [9.471, 7.399, 7.23], [4.223, 1.646, 13.178], [7.084, 4.106, 6.072], [7.621, 6.808, 12.094], [7.26, 8.872, 15.635], [6.566, 0.589, 10.965], [4.446, 6.893, 9.635], [10.009, 3.853, 5.817], [5.543, 4.683, 8.22], [2.528, 7.673, 11.353], [3.041, 9.075, 13.794], [8.584, 7.333, 10.938], [5.947, 5.463, 16.166], [1.521, 9.44, 14.268], [2.164, 1.002, 8.21], [6.207, 3.722, 11.856], [2.068, 5.464, 8.632], [5.16, 7.879, 13.202], [3.892, 0.954, 10.298], [1.602, 5.599, 12.339], [8.352, 6.4, 7.862], [6.032, 5.204, 6.746], [10.206, 9.215, 9.003], [9.438, 3.667, 21.862], [1.932, 10.528, 21.243], [10.234, 8.567, 19.297], [3.718, 7.085, 15.937], [7.544, 8.156, 14.197], [1.788, 7.288, 17.785], [3.374, 8.928, 21.691], [10.218, 4.748, 14.355], [7.703, 4.824, 19.91], [0.882, 6.873, 19.556], [10.016, 9.012, 23.506], [5.986, 4.043, 20.676], [1.962, 1.933, 23.168], [3.143, 1.891, 21.505], [5.546, 3.964, 14.873], [5.059, 6.041, 20.703], [10.122, 3.791, 16.27], [4.192, 3.71, 21.657], [8.749, 1.749, 21.657], [0.416, 0.493, 19.432], [2.433, 5.384, 19.548], [6.873, 5.084, 22.402], [6.008, 0.424, 20.546], [9.825, 2.144, 19.988], [9.829, 7.362, 21.62], [7.275, 8.074, 23.433], [6.0, 6.948, 22.481], [3.975, 0.645, 17.168], [9.943, 10.503, 21.366], [1.567, 3.884, 21.368], [2.043, 8.979, 23.321], [6.87, 2.306, 21.13], [2.082, 5.28, 15.377], [0.689, 7.254, 23.081], [1.786, 7.143, 21.383], [9.199, 10.692, 18.112], [8.559, 8.772, 18.295], [5.942, 8.313, 16.381], [1.955, 5.359, 23.391], [5.002, 2.256, 17.924], [9.169, 2.191, 15.352], [0.528, 2.196, 17.774], [7.982, 1.473, 16.96], [7.404, 6.971, 18.362], [8.782, 5.571, 21.622], [8.88, 5.556, 16.34], [2.133, 1.514, 16.777], [4.093, 4.922, 13.771], [0.742, 3.61, 19.416], [3.086, 5.504, 21.682], [0.574, 3.716, 23.062], [6.314, 2.71, 16.326], [8.445, 8.871, 22.028], [9.958, 1.751, 23.349], [5.76, 7.577, 19.51], [10.188, 5.388, 19.967], [6.944, 9.367, 19.37], [7.442, 10.664, 22.025], [2.816, 5.493, 17.323], [9.979, 5.542, 23.402], [6.67, 1.245, 18.539], [5.459, 8.719, 21.244], [7.477, 7.278, 21.009], [3.66, 8.698, 19.604], [4.004, 7.095, 22.743], [4.37, 0.352, 21.929], [5.676, 4.087, 18.654], [4.6, 6.742, 18.052], [7.37, 4.983, 17.865], [1.963, 1.994, 19.777], [8.64, 3.397, 17.648], [0.75, 10.601, 22.955], [0.862, 4.739, 17.666], [4.611, 1.824, 19.887], [7.341, 10.455, 15.836], [1.27, 2.717, 15.392], [2.61, 1.656, 12.73], [6.67, 7.608, 13.029], [3.239, 6.818, 13.869], [8.084, 1.397, 13.081], [1.716, 10.388, 15.545], [4.101, 2.445, 14.596], [6.718, 4.246, 13.315], [3.257, 8.946, 17.454], [4.517, 9.296, 13.311], [9.436, 6.695, 14.638], [9.295, 1.921, 13.811], [8.688, 8.32, 16.337], [3.316, 3.363, 17.27], [5.245, 6.886, 16.546], [1.712, 10.309, 18.076], [1.853, 3.826, 13.768]]}, "run_times": ["melt and quench of 2 cells with the learned potential PET-MAD, 64 runs (164 atoms): 2,115 to 5,025 s each on 4 vCPUs (AMD EPYC, Intel Xeon).", "r²SCAN relaxation, 128 runs (164 atoms): 393 to 2,494 s each on 16 vCPUs (AMD EPYC, Intel Xeon).", "HSE06 single point, 4 runs (164 atoms): 397 to 763 s each on 16 vCPUs (AMD EPYC)."]}